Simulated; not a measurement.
{"formula": "RbIn(CO3)2", "space_group": "R-3", "property": "spin–orbit splittings at the band edges", "method": {"name": "r²SCAN with spin–orbit coupling", "program": "dft", "known_error": "In our tests on 11 semiconductors with no atom heavier than tellurium, r²SCAN's split-off energies were typically 5% under the measured ones (in Carrier and Wei, arXiv:cond-mat/0403409), while its gaps are usually too narrow, and its spin splittings have had only one test against measurement (Sakano et al., arXiv:1205.3005)."}, "notes": ["The bands, and so the gap, were made self-consistent with spin–orbit coupling, with no atom moved.", "The crystal has an inversion, which with time reversal keeps every level twofold, so no band's spins are split.", "Coordinates of k are in the reciprocal axes of the conventional cell.", "The remaining notes are on the crystal's structure and ground state.", "The gap in r²SCAN is typically 20 to 30% too narrow, by our tests."], "values": {"r²SCAN_gap_without_the_coupling_eV": 4.11, "r²SCAN_gap_with_the_coupling_eV": 4.11, "valence_top_at": "zone-boundary point k = (0.5, 0, 0.5)", "conduction_bottom_at": "Γ", "valence_spin_splitting_meV": 0, "valence_spin_splitting_coefficient_α_eV_Å": 0, "conduction_spin_splitting_meV": 0, "conduction_spin_splitting_coefficient_α_eV_Å": 0}, "structure": {"cell": {"a": 4.984, "c": 19.69}, "sites": [["Rb", "3a", 0, 0, 0], ["In", "3b", 0, 0, 0.5], ["C", "6c", 0, 0, 0.2277], ["O", "18f", 0.0367, 0.2742, 0.2294]], "relaxed_in": "r²SCAN", "starting_structure": "a guess, made by putting other elements into another crystal's structure, and relaxing or resizing it with learned potentials"}, "ground_state": {"method": "r²SCAN", "program": "dft", "energy_above_hull_meV_per_atom": 0, "magnetic_order": "none"}, "notes_on_the_results": {"notes": ["Without the coupling, neither edge is a threefold level that lies clear of the other bands, so no split-off energy is given."]}, "run_times": {"this_property": ["r²SCAN+SOC single point with band energies (10 atoms, 81 k-points, with a search for the band edges over many further k-points): 8 s on 16 vCPUs (Intel Xeon)."]}}